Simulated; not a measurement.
{"formula": "Sc5PdPt2", "space_group": "Pbam", "property": "relaxed structure and formation energy", "method": {"name": "r²SCAN", "program": "dft", "known_error": "On alloys and other crystals with few anions or none in our tests, it missed measured formation enthalpies by 0.05 eV per atom and volumes by 1.5% on average. Its competing phases and elements may have used any of our builds. Put on one zero, their energies agreed within 0.13 meV per atom in nine of ten, but about one magnetic run in fifty ended in another state."}, "notes": ["A learned potential took the relaxation's first steps, and DFT finished it. No distortion of lower symmetry was looked for, except any that an order of spins or orbitals brings, so the crystal may be unstable against one.", "The values with spin–orbit coupling rest on a further run, with no atom moved. All the others leave it out.", "The hull is built from a list of measured and predicted phases of these elements, in the same method. Most of those were relaxed by a learned potential and then loosely by DFT, which in a few left the potential's cell as it was.", "In our tests the cohesive energies of 22 transition metals missed by 0.4 eV per atom on average, and a compound carries its elements' errors in proportion.", "The states at the Fermi level are averaged over about 0.1 eV.", "A label such as Sc1 counts that element's sites, in the structure's order.", "The formation energy is relative to hcp Sc (ferromagnetic in r²SCAN, unlike the real metal; the moments lower that metal by about 40 meV per Sc atom), fcc Pd (ferromagnetic in r²SCAN, unlike the real metal; the moments lower that metal by about 10 meV per Pd atom) and fcc Pt.", "Our list of phases has no other structure of this formula, so none was compared."], "values": {"formation_energy_eV_per_atom": -0.934, "energy_above_hull_meV_per_atom": 79, "cohesive_energy_eV_per_atom": 5.38, "band_gap_eV": 0.0, "states_at_fermi_level_per_eV_per_atom": 0.66, "unenhanced_sommerfeld_coefficient_mJ_per_K2_per_mol_of_atoms": 1.56, "density_g_per_cm3": 7.62, "volume_Å3_per_atom": 19.65, "magnetic_order": "none", "formation_energy_with_spin_orbit_eV_per_atom": -0.93, "band_gap_with_spin_orbit_eV": 0.0, "states_at_fermi_level_with_spin_orbit_per_eV_per_atom": 0.68, "dimensions_of_bonding": 3, "is_polar": false, "nearest_neighbours_Å": {"Sc–Pd": 2.6, "Sc–Pt": 2.61}, "neighbours": {"Sc1": "4 Pt at 2.87 Å, 2 Pd at 3.14 Å and 8 Sc (2 at 3.21, 4 at 3.23 and 2 at 3.26 Å)", "Sc2": "1 Pd at 2.60 Å, 4 Pt (2 at 2.87 and 2 at 3.12 Å) and 8 Sc at 3.18 to 3.38 Å", "Sc3": "3 Pt (1 at 2.61, 1 at 2.80 and 1 at 3.11 Å), 2 Pd at 2.78 Å and 7 Sc at 3.18 to 3.38 Å", "Pd": "8 Sc (2 at 2.60, 4 at 2.78 and 2 at 3.14 Å) [distorted cube]", "Pt": "9 Sc at 2.61 to 3.12 Å"}, "shortest_distances_of_other_pairs_Å": {"Pt–Pt": 3.48, "Pd–Pt": 3.81}, "lowest_mixture_of_other_formulas": [{"formula": "Sc2Pt", "space_group": "Pnma", "share_of_atoms": 0.75, "formation_energy_eV_per_atom": -1.047, "structure_is_from": "the Materials Project"}, {"formula": "ScPd", "space_group": "Pm-3m", "share_of_atoms": 0.25, "formation_energy_eV_per_atom": -0.908, "structure_is_from": "the Materials Project"}], "energy_above_that_mixture_meV_per_atom": 79}, "structure": {"cell": {"a": 6.274, "b": 10.996, "c": 4.557}, "sites": [["Sc", "2a", 0, 0, 0], ["Sc", "4g", 0.1595, 0.2821, 0], ["Sc", "4h", 0.1815, 0.6013, 0.5], ["Pd", "2c", 0, 0.5, 0], ["Pt", "4h", 0.0894, 0.8502, 0.5]], "relaxed_in": "r²SCAN", "before_relaxation": {"source": "a calculated one from the Alexandria database", "space_group": "Pbam", "cell": {"a": 6.218, "b": 11.04, "c": 4.608}, "sites": [["Sc", "2a", 0, 0, 0], ["Sc", "4g", 0.1596, 0.2801, 0], ["Sc", "4h", 0.1785, 0.6031, 0.5], ["Pd", "2c", 0, 0.5, 0], ["Pt", "4h", 0.0954, 0.8531, 0.5]]}}, "notes_on_the_results": {"notes": ["No lower state came from starting with parallel or opposed spins."]}, "run_times": {"relaxation_and_ground_state": ["The learned potential PET-MAD, first guess at the structure, which DFT may not use (16 atoms): 10 s on 4 vCPUs (AMD EPYC).", "r²SCAN single point, 2 runs (16 atoms): 31 s (96 k-points, light settings) and 43 s (36 k-points, spin-polarised) on 4 vCPUs (Intel Xeon).", "r²SCAN single point, 11 runs (16 atoms): from 16 s to 36 s (both of those: 96 k-points, spin-polarised, light settings) on 16 vCPUs (Intel Xeon), summing to 4.2 min.", "r²SCAN relaxation, 2 runs (16 atoms): 27 s (120 k-points, 7 steps) and 41 s (288 k-points, 5 steps) on 16 vCPUs (Intel Xeon).", "r²SCAN single point with band energies (16 atoms, 140 k-points, bands at 165 k-points): 39 s on 16 vCPUs (Intel Xeon).", "r²SCAN single point with density of states (16 atoms, 64 k-points, 512-point k-mesh for the density of states): 28 s on 16 vCPUs (Intel Xeon).", "r²SCAN+SOC single point with density of states (16 atoms, 64 k-points, 512-point k-mesh for the density of states): 76 s on 16 vCPUs (Intel Xeon).", "Together these used 2.2 vCPU-hours."]}}